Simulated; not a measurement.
{"material": "amorphous SiO₂/largely crystalline HfO₂ with an oxide layer of 50% C and 50% Ca", "family": "dipole layers between amorphous silica and largely crystalline hafnia", "design": {"dopant": "C", "codopant": "Ca", "share": 50}, "added_cations_1e14_per_cm2": {"C": 3.63, "Ca": 3.63}, "method": "Learned potentials made this structure. NEP89 quenched the two films, and PET-MAD relaxed them, and then, with every mass set to 25 u, melted the middle of the stack at 5000 K, held it at 3200 K for 4.5 ps, cooled it to 1400 K in 9 ps and then to 100 K, and relaxed it. r²SCAN at 500 eV (PAW, Γ point, dipole correction) then relaxed it for up to 12 steps, towards 0.12 eV/Å. Atoms tagged 0 stayed where the potentials put them, and those tagged 2 moved as one body. The undoped stacks' and crystalline oxides' values were calculated beforehand in the DFT code, with the same PAW files. A threshold shift is the vacuum step of a blank, which is the same stack with a layer of HfO₂, less this stack's. In trials with C alone, no chain of bonds joined the silica to the hafnia in 12 of 16 cells. The shift of such a cell is that of two separate faces with the oxide between them, and not of a bonded gate stack. About half of the carbon was free CO₂.", "check_against_measurements": "This method missed its check: for six elements, differences between mean shifts were 0.32 V off, where 0.25 was allowed and predicting no change gives 0.44. That supports a large change's direction, and not its size. The other quantities are unchecked. No measured shift was compared for C. No measured shift was compared for Ca.", "limits": "There is no silicon channel, gate metal or fixed charge, and the layer was put at the interface by hand. The potentials have no explicit long-range electrostatics. PET-MAD's energies favour large dipoles more than r²SCAN's do, so it probably exaggerates differences between layers. The slab's free faces can set its gap. The melt's height is fixed by an assumed volume for each oxide, which the added thickness mostly repeats.", "note": "This is one small glass. Its step scatters from glass to glass by 0.6 to 1.2 V, depending on the layer, so only the mean of many is a prediction. A state's shares are as the DFT code divides it among the atoms, and another division would give other shares.", "zero_of_the_shifts": "The blank only adds HfO₂ to HfO₂, which should shift nothing, yet its vacuum step lies 0.26 ± 0.05 V from that of the stack with no layer, for an unknown cause. So the zero of these shifts is unsure by about that much, and those from the blank were mostly more negative than the measured ones.", "threshold_shift_of_all_cells_V": {"mean": -0.777, "standard_error": 0.092, "cells": 124, "mean_from_the_stack_with_no_layer": -0.517}, "r2SCAN": {"vacuum_step_hafnia_less_silica_eV": 0.372, "slab_gap_eV": 3.735, "highest_filled_state_shares": {"Si": 0.0, "O": 0.95, "Hf": 0.05, "C": 0.0, "Ca": 0.0}, "lowest_empty_state_shares": {"Si": 0.28, "O": 0.69, "Hf": 0.01, "C": 0.0, "Ca": 0.01}, "threshold_shift_V": -2.238, "largest_force_left_eV_per_angstrom": 0.811, "dopants": {"C": {"effective_coordination_number": 2.82, "oxygen_bond_angstrom": 1.271, "share_of_its_oxygens_on_Si": 0.33, "share_of_its_oxygens_on_Hf": 0.5}, "Ca": {"effective_coordination_number": 5.03, "oxygen_bond_angstrom": 2.338, "share_of_its_oxygens_on_Si": 0.42, "share_of_its_oxygens_on_Hf": 0.53}}, "Si_O_Si_bridges": 44, "oxygens_on_one_Si": 8, "O_O_bonds": 0}, "structure_from_the_learned_potentials": {"cell_angstrom": [10.5, 10.5, 29.0], "elements": "Si O O O O Si O Si O O O O O O O O Si O O O O Si Si O Si Si Si Si O O O O O O O O O Si O O O Si Si O O O Si O Si Si Si Si O O Si O O O O O O O Si Si O O Si Si O Si O O O O O O O Hf O O O O O O Hf Hf Hf Hf Hf Hf Hf O O Hf Hf Hf Hf Hf Hf Hf Hf Hf Hf O O O O O Hf O O O Hf O O Hf O O O O O O O O O O O O O Hf O O Hf O O O O O Hf O O O O O C O O O C Ca Ca Ca C C O O O O O O O O O Ca", "tags": "00000110011001011111111110001000100000011011111001110100100101001111111022111212111212111222212111111221221221112122111222122212221122221112211211111111111111111111", "positions_angstrom": [[9.438, 1.567, 7.191], [3.667, 6.087, 7.351], [10.252, 8.343, 5.571], [7.912, 2.169, 7.344], [0.241, 3.894, 8.473], [9.654, 7.706, 12.327], [0.084, 8.781, 13.036], [0.986, 3.529, 7.099], [6.335, 0.138, 7.106], [6.819, 4.826, 10.72], [5.437, 9.72, 10.083], [3.45, 8.221, 8.874], [4.907, 9.695, 5.214], [1.925, 2.32, 10.944], [9.073, 8.654, 8.07], [0.425, 3.732, 12.638], [9.742, 4.619, 13.375], [7.998, 0.179, 9.813], [1.324, 4.984, 10.413], [5.809, 9.377, 13.055], [7.855, 0.352, 13.575], [6.36, 6.372, 10.474], [9.252, 1.203, 9.963], [9.879, 4.624, 14.948], [10.404, 5.073, 9.516], [6.342, 1.71, 7.461], [2.511, 9.424, 8.284], [1.383, 8.343, 5.774], [2.631, 8.071, 13.114], [2.467, 2.821, 7.222], [5.47, 8.047, 7.154], [5.261, 2.635, 6.645], [8.466, 2.542, 10.495], [9.355, 0.16, 6.411], [1.267, 4.969, 6.425], [10.402, 2.577, 6.335], [9.43, 6.233, 8.811], [3.481, 10.419, 5.626], [10.253, 1.352, 8.585], [2.042, 10.309, 9.601], [5.145, 6.407, 9.416], [2.72, 5.62, 6.104], [6.554, 7.909, 13.082], [9.391, 4.826, 10.718], [5.968, 1.709, 9.052], [5.81, 7.061, 11.883], [1.608, 3.822, 11.553], [7.583, 8.795, 5.826], [6.082, 9.27, 6.291], [6.361, 0.49, 10.093], [6.323, 0.456, 13.079], [8.94, 7.66, 9.346], [2.229, 6.995, 5.34], [2.088, 10.425, 12.202], [9.071, 9.065, 6.482], [2.196, 9.582, 5.056], [1.499, 9.854, 14.871], [1.453, 8.596, 7.38], [3.56, 4.339, 5.438], [7.435, 7.397, 9.857], [3.37, 10.364, 7.266], [9.801, 7.945, 10.709], [4.518, 7.212, 8.163], [3.714, 2.834, 6.125], [10.375, 0.684, 11.004], [8.299, 4.053, 12.799], [1.624, 9.272, 13.381], [8.136, 3.969, 11.181], [2.454, 4.464, 14.575], [1.497, 0.716, 10.907], [6.256, 1.124, 11.63], [3.457, 1.497, 5.195], [0.352, 9.788, 21.918], [3.856, 2.015, 22.126], [2.064, 8.606, 20.266], [9.032, 10.166, 15.294], [5.678, 1.39, 16.226], [7.355, 0.542, 23.507], [8.75, 5.686, 19.013], [7.351, 9.788, 21.92], [7.226, 3.407, 18.001], [7.274, 8.151, 18.43], [2.128, 3.813, 20.169], [5.603, 6.949, 23.938], [7.414, 4.382, 19.718], [3.854, 0.541, 23.505], [0.265, 10.041, 16.499], [5.616, 2.136, 18.235], [2.093, 7.629, 18.166], [2.103, 8.38, 22.402], [9.104, 3.133, 22.422], [9.102, 4.507, 23.891], [2.104, 1.692, 23.942], [9.269, 7.517, 18.291], [5.603, 8.379, 22.402], [7.722, 9.856, 19.758], [0.29, 10.042, 19.844], [4.027, 5.044, 16.085], [5.426, 7.514, 18.84], [3.961, 4.631, 19.797], [3.467, 10.082, 19.743], [7.352, 5.799, 23.517], [3.852, 5.799, 23.516], [5.527, 8.811, 20.312], [9.102, 6.948, 23.937], [5.602, 9.753, 23.869], [3.943, 8.731, 18.202], [2.101, 4.507, 23.891], [5.604, 3.131, 22.423], [2.703, 6.389, 16.55], [0.586, 6.686, 19.145], [0.33, 1.393, 16.937], [0.353, 5.798, 23.515], [9.142, 3.501, 20.337], [3.851, 4.539, 21.937], [0.354, 0.542, 23.505], [0.226, 7.726, 16.81], [8.357, 1.804, 15.175], [9.171, 0.597, 20.235], [0.352, 4.54, 21.936], [5.603, 4.507, 23.891], [7.354, 4.541, 21.936], [0.479, 3.988, 18.014], [0.353, 2.017, 22.127], [9.106, 9.752, 23.87], [2.102, 6.948, 23.936], [9.428, 9.609, 18.151], [3.853, 7.263, 22.12], [0.352, 7.262, 22.119], [9.103, 8.378, 22.402], [3.499, 6.408, 19.125], [6.576, 0.631, 18.874], [2.105, 3.131, 22.422], [9.104, 1.691, 23.944], [7.353, 7.262, 22.119], [7.355, 2.017, 22.128], [6.201, 7.22, 14.523], [3.904, 1.186, 18.613], [0.181, 4.765, 19.716], [5.606, 1.692, 23.944], [2.104, 9.754, 23.871], [4.302, 5.365, 13.859], [1.838, 0.774, 20.106], [3.848, 9.787, 21.917], [3.245, 4.748, 13.593], [10.056, 6.228, 12.933], [1.561, 9.64, 18.066], [5.854, 5.755, 19.739], [6.662, 6.822, 15.719], [3.922, 8.71, 11.341], [1.903, 2.247, 18.308], [9.359, 3.149, 16.73], [8.444, 0.648, 14.77], [5.313, 2.015, 15.205], [5.688, 6.317, 16.477], [4.87, 3.187, 15.201], [2.977, 4.394, 12.349], [4.08, 3.928, 17.79], [7.824, 6.918, 16.06], [5.543, 3.213, 20.156], [8.11, 7.957, 12.767], [5.362, 1.39, 14.02], [9.248, 8.376, 20.278], [0.883, 6.38, 15.149]]}, "structure_after_r2SCAN": {"cell_angstrom": [10.5, 10.5, 29.0], "elements": "Si O O O O Si O Si O O O O O O O O Si O O O O Si Si O Si Si Si Si O O O O O O O O O Si O O O Si Si O O O Si O Si Si Si Si O O Si O O O O O O O Si Si O O Si Si O Si O O O O O O O Hf O O O O O O Hf Hf Hf Hf Hf Hf Hf O O Hf Hf Hf Hf Hf Hf Hf Hf Hf Hf O O O O O Hf O O O Hf O O Hf O O O O O O O O O O O O O Hf O O Hf O O O O O Hf O O O O O C O O O C Ca Ca Ca C C O O O O O O O O O Ca", "tags": "00000110011001011111111110001000100000011011111001110100100101001111111022111212111212111222212111111221221221112122111222122212221122221112211211111111111111111111", "positions_angstrom": [[9.438, 1.567, 7.191], [3.667, 6.087, 7.351], [10.252, 8.343, 5.571], [7.912, 2.169, 7.344], [0.241, 3.894, 8.473], [9.738, 7.792, 12.254], [0.159, 8.914, 12.91], [0.986, 3.529, 7.099], [6.335, 0.138, 7.106], [6.911, 4.839, 10.701], [5.499, 9.751, 10.001], [3.45, 8.221, 8.874], [4.907, 9.695, 5.214], [2.014, 2.385, 10.797], [9.073, 8.654, 8.07], [0.615, 3.839, 12.511], [9.946, 4.725, 13.279], [8.049, 0.21, 9.806], [1.425, 5.084, 10.285], [5.852, 9.392, 12.877], [7.807, 0.33, 13.642], [6.401, 6.356, 10.43], [9.295, 1.234, 9.982], [10.204, 4.751, 14.829], [10.455, 5.112, 9.484], [6.342, 1.71, 7.461], [2.511, 9.424, 8.284], [1.383, 8.343, 5.774], [2.637, 8.022, 12.905], [2.467, 2.821, 7.222], [5.47, 8.047, 7.154], [5.261, 2.635, 6.645], [8.524, 2.572, 10.512], [9.355, 0.16, 6.411], [1.267, 4.969, 6.425], [10.402, 2.577, 6.335], [9.43, 6.233, 8.811], [3.481, 10.419, 5.626], [10.253, 1.352, 8.585], [2.019, 10.358, 9.514], [5.184, 6.38, 9.369], [2.72, 5.62, 6.104], [6.619, 7.955, 12.949], [9.494, 4.838, 10.707], [5.995, 1.737, 9.045], [5.848, 7.076, 11.798], [1.776, 3.908, 11.407], [7.583, 8.795, 5.826], [6.082, 9.27, 6.291], [6.415, 0.52, 10.074], [6.34, 0.457, 13.032], [8.958, 7.667, 9.333], [2.229, 6.995, 5.34], [2.237, 10.46, 12.043], [9.071, 9.065, 6.482], [2.196, 9.582, 5.056], [1.784, 9.93, 14.647], [1.453, 8.596, 7.38], [3.56, 4.339, 5.438], [7.454, 7.403, 9.818], [3.37, 10.364, 7.266], [9.867, 8.011, 10.63], [4.518, 7.212, 8.163], [3.714, 2.834, 6.125], [10.451, 0.757, 11.006], [8.464, 4.15, 12.799], [1.74, 9.31, 13.191], [8.232, 4.007, 11.198], [2.692, 4.739, 14.256], [1.566, 0.794, 10.824], [6.341, 1.16, 11.596], [3.457, 1.497, 5.195], [0.91, 9.918, 21.606], [4.415, 2.144, 21.814], [2.623, 8.745, 19.94], [9.316, 10.315, 15.139], [6.016, 1.645, 15.928], [7.913, 0.672, 23.195], [9.292, 5.763, 18.651], [7.909, 9.918, 21.608], [7.751, 3.53, 17.704], [7.795, 8.231, 18.086], [2.673, 3.933, 19.859], [6.161, 7.079, 23.626], [7.956, 4.512, 19.424], [4.413, 0.67, 23.193], [0.605, 10.18, 16.288], [6.137, 2.286, 17.976], [2.596, 7.775, 17.902], [2.661, 8.509, 22.09], [9.662, 3.262, 22.11], [9.66, 4.636, 23.579], [2.663, 1.822, 23.63], [9.788, 7.622, 18.092], [6.162, 8.509, 22.09], [8.249, 9.996, 19.442], [0.824, 10.23, 19.567], [4.306, 5.081, 15.847], [5.946, 7.628, 18.533], [4.505, 4.793, 19.525], [4.034, 10.195, 19.452], [7.911, 5.928, 23.205], [4.411, 5.929, 23.204], [6.073, 8.955, 19.976], [9.661, 7.078, 23.625], [6.16, 9.883, 23.557], [4.457, 8.863, 17.884], [2.659, 4.636, 23.579], [6.163, 3.261, 22.111], [3.072, 6.485, 16.287], [1.13, 6.792, 18.885], [0.818, 1.528, 16.688], [0.911, 5.928, 23.203], [9.692, 3.627, 20.006], [4.41, 4.669, 21.625], [0.912, 0.672, 23.193], [0.622, 7.863, 16.555], [8.752, 1.963, 14.841], [9.681, 0.743, 19.953], [0.91, 4.67, 21.624], [6.161, 4.637, 23.579], [7.912, 4.671, 21.624], [1.064, 4.12, 17.678], [0.912, 2.147, 21.815], [9.664, 9.881, 23.558], [2.66, 7.078, 23.624], [9.87, 9.76, 17.908], [4.412, 7.392, 21.808], [0.911, 7.392, 21.807], [9.662, 8.508, 22.09], [4.03, 6.543, 18.804], [7.131, 0.753, 18.499], [2.664, 3.261, 22.11], [9.663, 1.821, 23.632], [7.911, 7.392, 21.807], [7.914, 2.146, 21.816], [6.24, 7.358, 14.412], [4.462, 1.292, 18.329], [0.75, 4.856, 19.398], [6.164, 1.821, 23.632], [2.663, 9.884, 23.558], [4.723, 5.162, 13.575], [2.398, 0.911, 19.79], [4.407, 9.917, 21.605], [3.557, 4.783, 13.316], [10.197, 6.33, 12.806], [2.011, 9.757, 17.759], [6.391, 5.895, 19.464], [6.886, 6.789, 15.444], [4.018, 8.719, 11.271], [2.48, 2.364, 17.977], [9.824, 3.248, 16.535], [8.662, 0.761, 14.616], [5.257, 2.007, 15.021], [6.016, 6.26, 16.289], [4.53, 3.015, 15.044], [3.228, 4.418, 12.075], [4.581, 4.048, 17.551], [8.076, 6.806, 15.592], [6.081, 3.341, 19.847], [8.175, 7.992, 12.64], [5.201, 1.249, 13.897], [9.784, 8.51, 19.985], [1.22, 6.519, 14.914]]}, "run_times": ["melt and quench of 2 cells with the learned potential PET-MAD, 64 runs (164 atoms): 2,156 to 4,932 s each on 4 vCPUs (AMD EPYC, Intel Xeon).", "r²SCAN relaxation, 125 runs (164 atoms): 141 to 1,114 s each on 16 vCPUs (AMD EPYC, Intel Xeon).", "HSE06 single point, 4 runs (164 atoms): 451 to 696 s each on 16 vCPUs (AMD EPYC)."]}